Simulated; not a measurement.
{"formula": "Al2VCl8", "space_group": "C2/c", "property": "magnetic ground state among collinear orders", "method": {"name": "r²SCAN+U+rVV10 (U = 1 eV on V)", "program": "dft", "known_error": "On oxides and halides with a U in our tests, it told rightly whether a magnet has a net moment or is an antiferromagnet in 158 of 184, missed measured ordered moments by 0.3 μB on average, and gave an order to 10 of 11 that really have none. Its competing phases and elements may have used one too. Put on one zero, their energies agreed within 0.13 meV per atom in nine of ten, but about one magnetic run in fifty ended in another state."}, "notes": ["The moments are spins alone, and a site's is that within a sphere whose radius is about 0.4 of its atom's shortest bond.", "In our tests on five chlorides and bromides, the gap in r²SCAN with a U was up to 1.5 eV too narrow."], "caution": "Some of these results are doubtful; see the notes after them.", "values": {"magnetic_order": "antiferromagnetic", "kind_of_order_is_decided_in_this_method": false, "net_moment_μB_per_formula_unit": 0.0, "site_moments_μB": {"V": [2.5, -2.5]}, "list_of_orders": [{"order": "spins opposed in all of the V–V pairs at 5.82 Å and half at 7.28 Å", "energy_meV_per_magnetic_atom": -0.5}, {"order": "the ground state's order (spins opposed in all of the V–V pairs at 5.82 Å and all at 7.28 Å)", "energy_meV_per_magnetic_atom": -0.5}, {"order": "spins opposed in all of the V–V pairs at 5.82 Å and none at 7.28 Å", "energy_meV_per_magnetic_atom": -0.4}, {"order": "spins opposed in half of the V–V pairs at 5.82 Å and all at 7.28 Å", "energy_meV_per_magnetic_atom": -0.3}, {"order": "parallel spins", "energy_meV_per_magnetic_atom": 0}]}, "structure": {"cell": {"a": 16.888, "b": 7.51, "c": 11.634, "beta": 131.62}, "sites": [["Al", "8f", 0.0897, 0.2549, 0.0351], ["V", "4e", 0, 1.0091, 0.25], ["Cl", "8f", 0.0703, 0.2282, 0.6873], ["Cl", "8f", 0.0884, 0.251, 0.2203], ["Cl", "8f", 0.1598, 0.015, 0.03], ["Cl", "8f", 0.164, 0.4888, 0.0511]], "relaxed_in": "r²SCAN+U+rVV10 (U = 1 eV on V)", "starting_structure": "a calculated one from the Materials Project"}, "ground_state": {"method": "r²SCAN+U+rVV10", "program": "dft", "energy_above_hull_meV_per_atom": 24}, "notes_on_the_results": {"notes": ["By their coarse meshes of k-points, the list's energies can be several meV off.", "The lowest orders that were compared lie within 1 meV per magnetic atom of each other, so in this method the crystal would order only below about 10 K, if at all, unless other pairs of spins couple more strongly.", "The magnetic order is undecided, since the lowest states are too close to rank with confidence. One of them has a net moment of 3.0 μB per formula unit, and the values are for another. Spins are opposed in all of the V–V pairs at 5.82 Å and in all at 7.28 Å. The spins form alternating (001) layers, 4.3 Å apart.", "This is the lowest state found from ten collinear starts. The list's distances and energies, per V, are from rougher runs with fewer k-points, on the structure relaxed from parallel spins. With the full k-points, and relaxed only where that promised a gain, this state lies 0.5 meV per V below parallel spins. Relaxing this order promised next to no gain, so its structure is the one to which the parallel start relaxed. The gap depends on the order: in r²SCAN+U+rVV10 and on the same k-points, another state, with a net moment of 3.0 μB per formula unit, has a gap that is 0.07 eV narrower. The list leaves out further states, from −0.3 up."]}}